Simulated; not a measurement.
{"formula": "LiCu3HfSe4", "space_group": "P-43m", "property": "spin–orbit splittings at the band edges", "method": {"name": "r²SCAN with spin–orbit coupling", "program": "dft", "known_error": "In our tests on 11 semiconductors with no atom heavier than tellurium, r²SCAN's split-off energies were typically 5% under the measured ones (in Carrier and Wei, arXiv:cond-mat/0403409), while its gaps are usually too narrow, and its spin splittings have had only one test against measurement (Sakano et al., arXiv:1205.3005)."}, "notes": ["The bands, and so the gap, were made self-consistent with spin–orbit coupling, with no atom moved.", "The remaining notes are on the crystal's structure and ground state.", "r²SCAN puts Cu's and Ag's filled d levels too high, so such a compound's gap is typically 0.6 to 1.1 eV too narrow, and can close."], "structure": {"cell": {"a": 5.796}, "sites": [["Li", "1a", 0, 0, 0], ["Cu", "3c", 0, 0.5, 0.5], ["Hf", "1b", 0.5, 0.5, 0.5], ["Se", "4e", 0.2514, 0.2514, 0.2514]], "relaxed_in": "r²SCAN", "starting_structure": "a calculated one, made by putting other elements into a structure from the Materials Project or the Crystallography Open Database and relaxing it with the learned potential PET-OMat"}, "values": {"r²SCAN_gap_without_the_coupling_eV": 1.96, "r²SCAN_gap_with_the_coupling_eV": 1.95, "valence_top_at": "R", "conduction_bottom_at": "Γ", "valence_split_off_energy_eV": 0.032, "valence_spin_splitting_meV": 0, "conduction_spin_splitting_meV": 0, "conduction_spin_splitting_coefficient_α_eV_Å": "under 0.05"}, "ground_state": {"method": "r²SCAN", "program": "dft", "energy_above_hull_meV_per_atom": 23, "magnetic_order": "none"}, "notes_on_the_results": {"notes": ["Without the coupling, the valence edge at R is a threefold level. With it, the edge there is fourfold, counting spins, and a twofold level lies 32 meV lower, which is the split-off energy.", "Without the coupling, the conduction edge isn't a threefold level that lies clear of the other bands, so it gets no split-off energy.", "Spins at the valence edge: the band's two branches lie within 1 meV of each other. At R the level is fourfold, or nearly, so no one linear coefficient describes it.", "Spins at the conduction edge: the band's two branches lie within 1 meV of each other. Near Γ they have no splitting that is linear in k, or one with a coefficient under 0.05 eV Å."]}, "run_times": {"this_property": ["r²SCAN+SOC single point with band energies (9 atoms, 54 k-points, with a search for the band edges over many further k-points): 11 s on 16 vCPUs (AMD EPYC)."]}}